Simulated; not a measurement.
{"formula": "ReSbO2F8", "space_group": "P2_1/c", "property": "Bader charges", "method": {"name": "r²SCAN+rVV10, with Bader's analysis of the density", "program": "our DFT code", "known_error": "In our tests on over 100 crystals, our DFT code's and VASP's mean charges of an element differed by 0.01 e in the median, and by about 0.3 e at most, in perchlorates, where our DFT code's match a calculation with all the electrons."}, "notes": ["Sites are numbered by element in the order of the structure's list, and are given only where an element's atoms differ by 0.05 e or more.", "A Bader charge is not an oxidation state: in a salt it's usually smaller, and in an alloy it also counts how the atoms share the space.", "Our own script averages the atoms' charges, and gives any maximum of the density on a bond between two like atoms of a non-metal or metalloid to those atoms.", "The values leave out spin–orbit coupling.", "The remaining notes are on the crystal's structure and ground state.", "The gap of a halide in r²SCAN+rVV10 is typically 25 to 35% too narrow, by our tests.", "With spin–orbit coupling a gap in r²SCAN+rVV10 is usually too narrow, so it needn't be nearer the real one than the gap without."], "caution": "The crystal's structure or ground state is in some doubt; see the notes after the results.", "values": {"mean_charges_e": {"Re": 3.15, "Sb": 3.39, "O": -0.64, "F": -0.66}, "charges_of_unlike_sites_e": {"F1": -0.56, "F2": -0.69, "F3": -0.73, "F4": -0.73, "F5": -0.68, "F6": -0.69, "F7": -0.68, "F8": -0.54}, "mean_basin_volumes_Å3": {"Re": 9.3, "Sb": 8.2, "O": 14.9, "F": 14.1}}, "structure": {"cell": {"a": 5.381, "b": 9.828, "c": 12.243, "beta": 98.64}, "sites": [["Re", "4e", 0.3441, 0.2387, 0.2227], ["Sb", "2a", 0, 0, 0], ["Sb", "2c", 0, 0, 0.5], ["O", "4e", 0.4121, 0.1731, 0.8395], ["O", "4e", 0.4979, 0.0926, 0.2503], ["F", "4e", 0.0236, 0.1852, 0.2352], ["F", "4e", 0.0804, 0.5805, 0.6396], ["F", "4e", 0.1101, 0.0949, 0.6413], ["F", "4e", 0.2013, 0.1603, 0.0552], ["F", "4e", 0.1912, 0.6516, 0.0509], ["F", "4e", 0.2711, 0.0729, 0.4407], ["F", "4e", 0.2829, 0.5786, 0.4551], ["F", "4e", 0.4472, 0.6784, 0.861]], "relaxed_in": "r²SCAN+rVV10", "starting_structure": "a calculated one from the Materials Project"}, "ground_state": {"method": "r²SCAN+rVV10", "program": "our DFT code", "energy_above_hull_meV_per_atom": 0, "magnetic_order": "none"}, "notes_on_the_results": {"notes": ["The remaining notes are on the crystal's structure and ground state.", "The ground state's band edges weren't searched for again with spin–orbit coupling, so its gap with that may be too wide."]}, "run_times": {"this_property": ["Our DFT code, r²SCAN+rVV10 single point with Bader charges (48 atoms, 72 k-points): 25 s on 16 vCPUs (AMD EPYC)."]}}